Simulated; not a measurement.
{"formula": "LaNpO2S", "space_group": "P3m1", "property": "band gap", "method": {"name": "HSE06, without phonons or spin–orbit coupling", "program": "dft", "known_error": "We have no test on such magnets, and in our tests on four magnetic dioxides of actinides HSE06 missed the measured gap by 0.3 eV on average."}, "notes": ["Spin–orbit coupling, which is left out, splits a partly filled f shell, and may change this gap markedly.", "The remaining notes are on the crystal's structure and ground state.", "A partly filled 5f shell has several states in r²SCAN, and a calculation can end in one that is up to 0.1 eV per atom above the lowest, with another gap and another ranking of the magnetic orders.", "The ground state's moments on neptunium are the spins alone, without the orbital moments that spin–orbit coupling brings. The real moments on neptunium, and their order, may be quite different, or they may vanish.", "r²SCAN puts the filled 5f levels of neptunium too high and the empty ones too low, so the real gap may be much wider than r²SCAN's, as it was by 1.5 to 2 eV in our tests of three dioxides.", "r²SCAN can choose the wrong magnetic order, or give one to a crystal that really has none."], "caution": "The crystal's structure or ground state is in some doubt; see the notes after the results.", "values": {"band_gap_eV": 1.82, "gap_type": null, "least_direct_gap_eV": null, "band_gap_with_spin_orbit_eV": null}, "structure": {"cell": {"a": 3.993, "c": 6.892}, "sites": [["La", "1a", 0, 0, 0], ["Np", "1b", "1/3", "2/3", 0.4412], ["O", "1a", 0, 0, 0.3574], ["O", "1b", "1/3", "2/3", 0.1022], ["S", "1c", "2/3", "1/3", 0.72]], "relaxed_in": "r²SCAN", "starting_structure": "a calculated one from the Open Quantum Materials Database"}, "ground_state": {"method": "r²SCAN", "program": "dft", "energy_above_hull_meV_per_atom": 5, "band_gap_eV": 0.93, "band_gap_with_spin_orbit_eV": 0.69, "magnetic_order": "ferromagnetic", "kind_of_order_is_decided_in_this_method": false}, "notes_on_the_results": {"notes": ["Whether the gap is direct is left open, since the calculated cell, of 20 atoms, is nearly 4 copies of a smaller one, whose bands it folds together.", "HSE06 with spin–orbit coupling isn't set up here for magnets. The change that the coupling makes in r²SCAN would leave a gap of 1.58 eV, but what it does to this partly filled shell there needn't hold in HSE06.", "The remaining notes are on the crystal's structure and ground state.", "The magnetic order is undecided, since the lowest states are too close to rank with confidence.", "The gap depends on the order: in r²SCAN and on the same k-points, another state, with opposed spins and no net moment, has a gap that is 0.13 eV wider.", "A distortion to a lower symmetry strains the crystal by up to 0.2% and shifts atoms by up to 0.01 Å, which is averaged out in the structure that is given."]}, "run_times": {"this_property": ["HSE06 single point with band energies, 2 runs (20 atoms, 3×3×3 k-mesh, bands at 6 k-points, spin-polarised): 54 min to 1.7 h each on 16 vCPUs (Intel Xeon).", "PBEsol+U single point, 2 runs (20 atoms, 9 k-points, spin-polarised): 38 s to 7.1 min each on 4 vCPUs (Intel Xeon).", "PBEsol+U search for the lowest filling of the orbitals (20 atoms, 9 k-points, spin-polarised, light settings): 3.6 min on 4 vCPUs (Intel Xeon).", "Together these used 42 vCPU-hours."]}}